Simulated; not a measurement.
{"material": "a (001) superlattice of rutile TiO₂ and ZrO₂, with 2 and 1 planes of cations in turn, stress-free", "wanted": "its permittivity, soft modes and gap, as a capacitor's dielectric", "series": ["a (001) superlattice of rutile TiO₂ and another oxide, with 2 and 1 planes of cations in turn, stress-free: that oxide changes", "a (hkl) superlattice of rutile TiO₂ and ZrO₂, with 2 and 1 planes of cations in turn, stress-free: the layers' plane changes", "a (001) superlattice of rutile TiO₂ and ZrO₂, stress-free: the number of planes of each changes"], "method": "Plane-wave PAW DFT in VASP 6.6.1 (a patched build, r10 and r13), at 0 K and without spin, in a neutral periodic cell, Ti₈Zr₄O₂₄. It has a cutoff of 600 eV, mostly the GW potentials, a correction for Pulay stress, and 8 k-points, moved a quarter of a step off Γ. The learned potential PET-MAD searched for distortions from 34 shaken starts, and PBEsol relaxed its lowest 2 minima and went on from the lowest. Each functional relaxed the atoms and the lattice itself, and went on downhill wherever a vibration at Γ was unstable, alone or with a strain, whose stiffness was taken from the learned potential. So only distortions with this cell's period were tried. Force constants are by central differences: along all 105 directions in PBEsol, and along the soft and polar ones (19 in r²SCAN+rVV10 and 25 in the LDA) in the others, with PBEsol's between the rest. Optical permittivities and Born charges are by perturbation theory, which VASP doesn't have for meta-GGAs. So each permittivity that is labelled r²SCAN+rVV10 has that functional's structure and forces, but PBEsol's optical part and Born charges on that structure. For fields of 1 MV/cm, the atoms are relaxed at fixed strain under the field's forces on their zero-field Born charges, with the symmetry that the field leaves. Gaps are on a finer mesh through Γ. A hybrid's is for the r²SCAN+rVV10 structure, as PBEsol's gap there plus the hybrid's change from it on a coarse mesh. The dielectric-dependent hybrid is PBE0 with its share of exact exchange set to 1 over PBEsol's mean optical permittivity there. In PBEsol and the LDA the force constants and the relaxations in a field have a real-space grid twice as fine as the structure's, since the force on Zr is sensitive to it.", "definitions": "Permittivities are relative and at fixed strain, for one domain with classical ions at 0 K, and have no part from moving walls, hopping defects or carriers. a, b and c are the conventional axes of the ideal rutile structure, as this cell deforms them. Where it shears them, values along a, b and c are along the three perpendicular directions that lie nearest to them. A mean is a third of the trace. A numerical range is for every force constant being 0.1 eV/Å² stiffer or softer, and a permittivity is given as over a value where a direction that carries a dipole is too flat to resolve. The permittivity between two fields is the change in electric displacement over the change in field, each applied to the relaxed cell. An axis's soft mode is the lowest transverse vibration that gives at least a tenth of the ions' permittivity along it, or else the one that gives most. Where several give about a tenth, a slight change in the forces can change which that is. A negative frequency is an imaginary one. A polar distortion is one that allows a polarisation which the ions on their ideal sites wouldn't, and may be only a dopant's off-centring. Shifts are from the nearest ideal sites, less the anions' mean shift. Their polarisation has no part from the electrons, and includes that of the atoms that move around a dopant or vacancy, which isn't ferroelectricity. Space groups hold within 0.012 Å, and coordinations are Hoppe's effective ones. A cell's framework is the bonds of the cations on Ti's sites, up to 1.3 times each one's mean length. The cell counts as its phase while it keeps most of the ideal framework's bonds, gains few others, and keeps roughly its shape, so it may be tilted, distorted, or rebuilt around a dopant.", "known_errors": ["Against measurements, where the first method is judged by marks that were set beforehand. In these checks alone, a cell with any polar distortion counts as having a 1/ε of 0, since none of the measured crystals is ferroelectric.", "1/ε of rutile, anatase, SnO₂ and GeO₂ at room temperature, in r²SCAN+rVV10, PBEsol and the LDA: 7 values are off by a mean 27%, 31% and 21%, or with signs −23%, −31% and −19% (mark 20%). That misses.", "1/ε of rutile, titanates and BaZrO₃ under 50 K, in r²SCAN+rVV10, PBEsol and the LDA: 6 values are off by a mean 32%, 49% and 31%, or with signs −27%, −49% and −2.7% (mark 20%). That misses.", "1/ε between undoped oxides or their axes, in r²SCAN+rVV10, PBEsol and the LDA: 20 changes are off by 23%, 24% and 26% of their mean size (mark 50%); the sign is right in 20, 20 and 20 of 20 (mark 80%). That passes. Scored again afterwards, with each polar cell's own permittivity: 20 changes are off by 24%, 26% and 26% of their mean size; the sign is right in 20, 19 and 20 of 20.", "SrTiO₃'s permittivity between ±1 MV/cm at room temperature, from a fit that is probably extrapolated, and which of two directions in rutile a field lowers more, in r²SCAN+rVV10, PBEsol and the LDA: 1 value is off by 39%, 54% and 17%, or with signs 39%, 54% and 17% (mark 30%); the sign is right in 1, 1 and 1 of 1 (mark 100%). That misses.", "Undoped oxides' soft modes at room temperature, in r²SCAN+rVV10, PBEsol and the LDA: 11 values are off by a mean 17%, 27% and 15%, or with signs −14%, −27% and −9% (mark 15%). That misses.", "Undoped oxides' lattice constants at room temperature, in r²SCAN+rVV10, PBEsol and the LDA: 12 values are off by a mean 0.2%, 0.3% and 1.2%, or with signs −0.2%, −0.3% and −1.2% (mark 0.5%). That passes.", "Undoped oxides' optical permittivity, which for the first method is PBEsol's on its structure, in r²SCAN+rVV10, PBEsol and the LDA: 7 values are off by a mean 15%, 16% and 15%, or with signs 15%, 16% and 15% (mark 10%). That misses.", "Undoped oxides' gaps, mostly optical ones, in HSE06, the dielectric-dependent hybrid, r²SCAN+rVV10, PBEsol and the LDA: 18 values are off by a mean 8%, 6%, 29%, 42% and 40%, or with signs −2.6%, 3.0%, −29%, −42% and −40% (mark 10%); 11 changes are off by 38%, 20%, 38%, 48% and 43% of their mean size (mark 50%); the sign is right in 10, 11, 10, 9 and 10 of 11 (mark 80%). That passes.", "No superlattice has a check against measurements.", "Undoped rutile TiO₂ is much too soft here. Its permittivity in r²SCAN+rVV10 is about 270 along a and 440 along c, against a measured 90 and 167 at room temperature, and 115 and 251 at 4 K (Samara and Peercy). So it probably turns polar too readily with strain or dopants. In PBEsol even the stress-free crystal distorts, by its vibration at (½, ½, ¼), which the real one doesn't.", "A ferroelectric cell's permittivity is that of one frozen domain. So a dopant or strain that makes it more polar can lower it here, and yet raise it at room temperature, by bringing the Curie point nearer. No such permittivity has a check against measurements.", "A finer k-mesh moved a soft mode's force constant by up to 0.1 eV/Å² in rutile, anatase and SrTiO₃, which is about 3% of a permittivity of 100, and 30% of one of 1,000. Equivalent axes can differ by as much. Four cases were repeated whole on finer meshes, which moved their gaps by under 1%.", "In the first 63 repeats in Quantum ESPRESSO, with other potentials, PBEsol's 1/ε differed by a median 3%. Soft crystals differed more: KTaO₃'s permittivity was about 330 here and 2,500 there, and BaO's 109 and 75.", "The learned potential slightly favours polar forms. Of the first 135 cells that were searched again from another seed, two ended lower, by 1 and 4 meV per formula unit. "], "doubts": ["Some of these results are doubtful; see the notes after them."], "static_permittivity_normal_to_the_layers": {"r²SCAN+rVV10": 105, "PBEsol": 113, "LDA": 98.6}, "static_permittivity_along_a_b_c": {"r²SCAN+rVV10": [169, 169, 105], "PBEsol": [142, 142, 113], "LDA": [214, 214, 98.6]}, "mean_static_permittivity": {"r²SCAN+rVV10": 148, "PBEsol": 132, "LDA": 176}, "principal_static_permittivities": {"r²SCAN+rVV10": [105, "over 120", 192], "PBEsol": [107, 113, 177], "LDA": [98.6, 211, 217]}, "optical_permittivity_along_a_b_c": {"PBEsol on the r²SCAN+rVV10 structure": [6.47, 6.47, 7.41], "PBEsol": [6.34, 6.34, 7.35], "LDA": [6.56, 6.56, 7.46]}, "normal to the layers": {"static_permittivity's_numerical_range": {"r²SCAN+rVV10": [103, 108], "PBEsol": [110, 117], "LDA": [96.7, 101]}, "permittivity_between_fields_of_±1_MV_per_cm": {"r²SCAN+rVV10": 106, "PBEsol": 114, "LDA": 98.4}, "polarisation_gained_in_each_field_uC_per_cm2": {"r²SCAN+rVV10": [9.29, 9.29], "PBEsol": [9.98, 9.98], "LDA": [8.63, 8.63]}, "energy_stored_in_each_field_J_per_cm3": {"r²SCAN+rVV10": [4.69, 4.69], "PBEsol": [4.99, 4.99], "LDA": [4.3, 4.3]}}, "soft_mode_along_a_b_c_per_cm": {"r²SCAN+rVV10": [6, 6, 183], "PBEsol": [60, 60, 171], "LDA": [52, 52, 202]}, "its_share_of_the_ions'_permittivity": {"r²SCAN+rVV10": [0.16, 0.16, 0.75], "PBEsol": [0.27, 0.27, 0.75], "LDA": [0.27, 0.27, 0.9]}, "the_cell's_lowest_and_highest_optical_vibration_per_cm": {"PBEsol": [33, 789]}, "gap_eV": {"r²SCAN+rVV10": 2.56, "PBEsol": 2.23, "LDA": 2.16, "HSE06": 3.78, "dielectric-dependent hybrid": 3.54}, "dielectric-dependent_hybrid's_share_of_exact_exchange": 0.147, "space_group": {"r²SCAN+rVV10": "C2/c", "PBEsol": "C2/c", "LDA": "Cmcm"}, "a_b_c_A": {"r²SCAN+rVV10": [4.675, 4.675, 3.055], "PBEsol": [4.682, 4.682, 3.044], "LDA": [4.638, 4.638, 3.024]}, "angles_deg": {"r²SCAN+rVV10": [90.0, 90.0, 90.1], "PBEsol": [90.0, 90.0, 90.1], "LDA": [90.0, 90.0, 90.0]}, "volume_per_formula_unit_A3": {"r²SCAN+rVV10": 33.39, "PBEsol": 33.36, "LDA": 32.52}, "mean_polar_shift_of_Ti_along_a_b_c_A": {"r²SCAN+rVV10": [0.0, 0.0, 0.0], "PBEsol": [0.0, 0.0, 0.0], "LDA": [0.0, 0.0, 0.0]}, "what_explains_them_in_r²SCAN+rVV10": {"by_element": {"Ti": {"mean_bond_A": 1.962, "shortest_bond_A": 1.919, "coordination": 5.9, "largest_shift_A": 0.07, "mean_PBEsol_born_charge_along_a_b_c_e": [6.1, 6.1, 7.18]}, "Zr": {"mean_bond_A": 2.086, "shortest_bond_A": 2.074, "coordination": 6.0, "largest_shift_A": 0.05, "mean_PBEsol_born_charge_along_a_b_c_e": [5.88, 5.88, 7.03]}, "O": {"largest_shift_A": 0.11, "mean_PBEsol_born_charge_along_a_b_c_e": [-3.01, -3.01, -3.56]}}, "framework's_bonds": {"ideal": 72, "lost": 0, "new": 0}, "valence_edge": {"over_the_mean_potential_at_the_oxygen_cores_eV": 122.6, "elements'_shares": {"O": 0.99}}, "conduction_edge": {"over_the_mean_potential_at_the_oxygen_cores_eV": 125.16, "elements'_shares": {"Ti": 0.94}}}, "changes": {"from": "rutile TiO₂, stress-free", "1000 over the mean static permittivity": {"r²SCAN+rVV10": 3.7, "PBEsol": 5.5, "LDA": 1.6, "methods_agree_on_the_sign": "yes"}, "the gap, in eV": {"r²SCAN+rVV10": 0.35, "PBEsol": 0.36, "LDA": 0.32, "HSE06": 0.38, "dielectric-dependent hybrid": 0.54, "methods_agree_on_the_sign": "yes"}}, "r²SCAN+rVV10_structure": {"cell_A": [[4.675, -0.003, 0.0], [-0.003, 4.675, 0.0], [0.001, 0.001, 18.331]], "fractional_positions": {"Ti": "0.0046 0.9895 0.9999; 0.5060 0.4868 0.0834; 0.5132 0.4940 0.2500; 0.0105 0.9954 0.3334; 0.9895 0.0046 0.4999; 0.4868 0.5060 0.5834; 0.4940 0.5132 0.7500; 0.9954 0.0105 0.8334", "Zr": "0.0072 0.9928 0.1667; 0.5000 0.5000 0.4167; 0.9928 0.0072 0.6667; 0.5000 0.5000 0.9167", "O": "0.3008 0.2986 0.0050; 0.7016 0.6995 0.0049; 0.2011 0.7986 0.0778; 0.8004 0.1992 0.0791; 0.3145 0.3142 0.1666; 0.6858 0.6855 0.1668; 0.2014 0.7989 0.2555; 0.8008 0.1996 0.2543; 0.3005 0.2984 0.3285; 0.7014 0.6992 0.3284; 0.1858 0.8144 0.4165; 0.8142 0.1856 0.4168; 0.2986 0.3008 0.5050; 0.6995 0.7016 0.5049; 0.1992 0.8004 0.5791; 0.7986 0.2011 0.5778; 0.3142 0.3145 0.6666; 0.6855 0.6858 0.6668; 0.1996 0.8008 0.7543; 0.7989 0.2014 0.7555; 0.2984 0.3005 0.8285; 0.6992 0.7014 0.8284; 0.1856 0.8142 0.9168; 0.8144 0.1858 0.9165"}}, "notes_on_the_results": {"doubts": ["In r²SCAN+rVV10 a vibration is so flat that the space group, and the directions of any tilts or polarisation, aren't settled."]}, "run_times": ["a search with the learned potential PET-MAD (36 atoms): 177 s on 16 vCPUs (AMD EPYC).", "PBEsol relaxation in VASP, 3 runs (36 atoms): 245 to 571 s each on 32 vCPUs (AMD EPYC).", "PBEsol forces on displaced atoms in VASP, 6 runs (36 atoms): 1,336 to 2,660 s each on 32 vCPUs (AMD EPYC, Intel Xeon).", "r²SCAN+rVV10 relaxation in VASP, 3 runs (36 atoms): 597 to 1,413 s each on 32 vCPUs (AMD EPYC, Intel Xeon).", "PBEsol permittivity and Born charges by perturbation theory in VASP, 2 runs (36 atoms): 1,342 to 1,833 s each on 32 vCPUs (AMD EPYC, Intel Xeon).", "r²SCAN+rVV10 forces on displaced atoms in VASP, 3 runs (36 atoms): 747 to 1,217 s each on 32 vCPUs (AMD EPYC, Intel Xeon).", "LDA relaxation in VASP (36 atoms): 1,083 s on 32 vCPUs (AMD EPYC).", "LDA forces on displaced atoms in VASP, 3 runs (36 atoms): 349 to 2,149 s each on 32 vCPUs (AMD EPYC, Intel Xeon).", "r²SCAN+rVV10 relaxation under constant forces in VASP, 2 runs (36 atoms): 1,209 to 1,238 s each on 32 vCPUs (AMD EPYC).", "r²SCAN+rVV10 levels on a fine mesh in VASP (36 atoms): 756 s on 32 vCPUs (AMD EPYC).", "PBEsol relaxation under constant forces in VASP (36 atoms): 413 s on 32 vCPUs (Intel Xeon).", "PBEsol levels on a fine mesh in VASP, 2 runs (36 atoms): 366 to 577 s each on 32 vCPUs (AMD EPYC).", "LDA permittivity and Born charges by perturbation theory in VASP (36 atoms): 711 s on 32 vCPUs (AMD EPYC).", "LDA relaxation under constant forces in VASP (36 atoms): 563 s on 32 vCPUs (AMD EPYC).", "LDA levels on a fine mesh in VASP (36 atoms): 525 s on 32 vCPUs (Intel Xeon).", "HSE06 single point in VASP (36 atoms): 1,418 s on 32 vCPUs (AMD EPYC).", "dielectric-dependent hybrid single point in VASP (36 atoms): 1,208 s on 32 vCPUs (AMD EPYC)."]}